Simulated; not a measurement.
{"property": "core-level binding energies and their shifts (XPS)", "surface": "α-cristobalite SiO₂(101) with 4.9 single silanols per nm²", "species": "O (oxygen atom), after a reaction on the surface. It has become HO2 (with OH from the slab, bonded to the surface's Si). Within the slab 1 Si–O bond opened.", "structure_from": "r²SCAN+rVV10 in our DFT code relaxed it, after a search with a learned potential. That search was for the whole adsorbate and met this product on the way, so other products may lie lower, and the barrier to it wasn't calculated. In that functional it lies at -1.86 eV from the clean slab and the free adsorbate.", "series": ["Core levels of the products of the adsorption of single atoms on α-cristobalite SiO₂(101) with 4.9 single silanols per nm², changing the element", "Core levels of the products of the adsorption of OHx on α-cristobalite SiO₂(101) with 4.9 single silanols per nm², changing the number of H", "Core levels of the products of the adsorption of O on hydroxylated crystalline oxides, changing the oxide", "Core levels of the products of the adsorption of O on hydroxylated SiO₂, changing its form and face", "Core levels of the products of the adsorption of O on the metals, nitrides and oxides that meet in selective deposition, changing the surface", "Core levels of the products of the adsorption of O on α-cristobalite SiO₂(101), changing how the surface is ended"], "slab": "The slab was cut from the bulk crystal, with two sheets of tetrahedra. Its lowest layers are held at the bulk's places, and their cut bonds are capped with H. Its top was annealed with the learned potential PET-MAD-S 1.6, and r²SCAN+rVV10 then chose among several forms. Here its cell has 65 O, 32 Si and 16 H in all, on 1.63 nm², which makes 0.61 of the added species per nm².", "definition": "A binding energy is the energy that takes one electron out of that atom's core shell, with the other electrons relaxed and the nuclei held, as in the main line of an X-ray photoelectron spectrum (XPS). It counts from the clean face's vacuum level, with the substrate's own lines held where they are on the clean face, as spectra are aligned in practice. A measured spectrum counts from the sample's Fermi level, and so lies several eV lower, so it's the distances between the lines here, the substrate's included, that compare with one. A shift is this line less the other, so that a positive one is a higher binding energy. Its initial-state part is the change in the depth of the shell's Kohn–Sham level without a hole, and its final-state part is the rest, which is negative where the hole is better screened. Satellites, multiplets and vibrations are left out.", "method": "Plane-wave PAW DFT in VASP 6.6.1, in r²SCAN, HSE06 and PBEsol, all on that one structure, with a cutoff of 450 eV, real-space projectors, Gaussian smearing of 0.05 eV, the Γ point, and the Coulomb kernel cut off across the vacuum. The PAW files are O, Si_GW and H. Each energy is the difference of two self-consistent total energies, with and without the hole (ΔSCF). The hole is spherical and has no spin, and the rest of the core is frozen. The runs have no spin. The electron leaves the slab. Our own classical correction turns the thin slab, with a hole in every cell, into a thick solid with one hole. It treats the hole as a charge in a layered dielectric (after Komsa and Pasquarello, Phys. Rev. Lett. 110, 095505, 2013), whose permittivity is the slab's own answer to a field in r²SCAN. With a hole the bands' fillings are held, with few or no empty bands, so VASP's warnings of too few bands and of their order are expected. The energy is minimised until a step gains under 3 meV, or for at most 16 steps (twice, if those still gain over 30), in PBEsol from the ground state's orbitals, and then in each other functional from the last one's. That aims at the state which grows out of the ground state, though where the hole pulls an empty level down, electrons can drift into it. Charges are Bader's, from critic2, and count the hole's own. They're only a rough guide to a shift, since a hole makes its atom's basin swell, and the border between two atoms of one element moves easily. So a species' gain of Bader electrons overstates what the hole draws from the slab, most of all where its atom is bonded to the surface. A bond here is a distance within about 0.4 Å of the sum of two covalent radii.", "scale": "The calculation gives only differences, so each functional is made to match one measured line of each element, which no shift depends on: O 1s at 539.9 eV in H2O gas (as given by Ozaki et al., 2016); Si 2p3/2 at 107.1 eV in SiH4 gas (our estimate from the 107.3 eV that Ozaki et al., 2016 give for Si 2p, which we take for the doublet's centre).", "known_errors": "Our lab check was on OH, water and small molecules on oxides, half of them on TiO₂. r²SCAN missed 14 measured shifts between two lines of one element in one sample by 0.30 eV on average, or 11% of their mean size (HSE06 by 0.31 eV and PBEsol by 0.29 eV), and by 1.1 at most, and had the right sign in 14 of the 14 of 0.2 eV or more. It missed 4 distances between lines of unlike elements by 0.34 eV on average, or 0.16% (HSE06 by 0.26 eV and PBEsol by 0.53 eV), and by 0.5 at most. That met our own marks. It had no case like this one, with such a species on this sort of substrate, so these values' errors may be larger. On the molecules by which we chose the PAW files, r²SCAN's shifts differed on average from those of all-electron PySCF, whose whole core relaxes, by 0.03 eV for O (2%; 8 molecules; 0.05 eV in the final-state part alone) and 0.18 eV for Si (7%; 6 molecules; 0.11 eV in the final-state part alone). In tests on a few insulators and semiconductors, a line moved by 0.03 eV on average and 0.16 at most with the holes twice as far apart, at the same coverage (21 holes, in PBEsol); by 0.03 eV on average and 0.10 at most with a thicker slab (9 holes, in PBEsol); by 0.01 eV on average and 0.08 at most with a finer k-mesh (15 holes, in PBEsol); by 0.03 eV on average and 0.13 at most with a cutoff of 600 eV and exact projectors (9 holes, in r²SCAN). Between our thin slabs of one compound, the distance of the substrate's own lines from each other varies by up to about 0.4 eV (0.7 in SrTiO₃). No shift of a surface species from a free molecule was checked against measurements, and such a one also has the error of the face's vacuum level. The lines are for this coverage, and include the field of the species in the other cells. In three PBEsol tests outside metals, a quarter of the coverage moved a line by 0.14 to 0.37 eV, or 14 to 27% of the species' change to the vacuum level. A line also depends on its structure: bonds 0.02 Å shorter moved one molecule's Hf 4f by 0.22 eV.", "substrate": {"about": "Its own lines are of a hole on one atom near the clean slab's middle, which is only 4 Å under its outermost atoms, moved by their initial-state shifts to the mean of that element's atoms there.", "binding_energy_eV": {"Si 2p3/2": {"r²SCAN": 108.64, "HSE06": 108.69, "PBEsol": 108.4}, "O 1s": {"r²SCAN": 537.97, "HSE06": 537.95, "PBEsol": 537.94}}, "electronic_permittivity_in_the_slab's_middle_in_r²SCAN": 2.2, "change_of_the_vacuum_level_from_the_clean_face's_in_r²SCAN_eV": 0.12}, "lines": [{"line": "O 1s", "atom": "O1", "which_is": "O, bonded to O and Si of the surface", "atoms_like_it_with_itself": 1, "bond_lengths_ang": {"surface O": [1.46], "surface Si": [1.66]}, "height_over_the_clean_face's_outermost_heavy_atom_ang": 0.1, "doubt": "Its energy was slow to settle, probably as electrons drifted into a level that the hole pulls down. So every functional's value may include some or all of that transfer, and a measured line may be split, or lie higher. ", "binding_energy_eV": {"r²SCAN": 539.23, "HSE06": 539.31, "PBEsol": 539.27}, "shifts": [{"from": "the substrate's own line", "eV": {"r²SCAN": 1.26, "HSE06": 1.36, "PBEsol": 1.33}, "initial-state_part_in_r²SCAN_eV": 1.22, "final-state_part_in_r²SCAN_eV": 0.04}, {"from": "free H2O's O bonded to 2 H", "eV": {"r²SCAN": -0.67, "HSE06": -0.59, "PBEsol": -0.63}, "initial-state_part_in_r²SCAN_eV": 1.81, "final-state_part_in_r²SCAN_eV": -2.48}], "in_r²SCAN": {"bader_charge_without_and_with_the_hole_e": [-0.8, -0.41], "species'_gain_of_bader_electrons_with_the_hole": 0.6, "correction_for_the_hole's_images_already_included_eV": 2.01}}, {"line": "Si 2p3/2", "atom": "Si2", "which_is": "surface Si bonded to 3 O, and to O of the species", "atoms_like_it_with_itself": 1, "bond_lengths_ang": {"O": [1.61, 1.62, 1.62], "species O": [1.66]}, "height_over_the_clean_face's_outermost_heavy_atom_ang": -1.4, "binding_energy_eV": {"r²SCAN": 108.66, "HSE06": 108.72, "PBEsol": 108.42}, "shifts": [{"from": "the substrate's own line", "eV": {"r²SCAN": 0.01, "HSE06": 0.03, "PBEsol": 0.02}, "initial-state_part_in_r²SCAN_eV": -0.03, "final-state_part_in_r²SCAN_eV": 0.04}], "in_r²SCAN": {"bader_charge_without_and_with_the_hole_e": [3.22, 3.47], "correction_for_the_hole's_images_already_included_eV": 1.92}}, {"line": "O 1s", "atom": "O3", "which_is": "surface O bonded to H, and to O of the species", "atoms_like_it_with_itself": 1, "bond_lengths_ang": {"H": [0.98], "species O": [1.46]}, "hydrogen_bonds": ["accepted from O, 1.88 Å from the H", "donated to O, 1.84 Å from the H"], "height_over_the_clean_face's_outermost_heavy_atom_ang": 0.1, "doubt": "Its energy was slow to settle, probably as electrons drifted into a level that the hole pulls down. So every functional's value may include some or all of that transfer, and a measured line may be split, or lie higher. ", "binding_energy_eV": {"r²SCAN": 539.68, "HSE06": 539.77, "PBEsol": 539.66}, "shifts": [{"from": "the substrate's own line", "eV": {"r²SCAN": 1.71, "HSE06": 1.82, "PBEsol": 1.72}, "initial-state_part_in_r²SCAN_eV": 1.63, "final-state_part_in_r²SCAN_eV": 0.08}], "in_r²SCAN": {"bader_charge_without_and_with_the_hole_e": [-0.69, -0.42], "correction_for_the_hole's_images_already_included_eV": 2.01}}], "agreement_of_the_functionals": {"shifts_whose_sign_they_agree_on": 3, "shifts_whose_sign_they_disagree_on": 0, "other_shifts_within_0.1_eV_of_zero_in_one_or_more": 1, "their_mean_span": "0.08 eV, or 9% of the shifts' mean size"}, "clean_face's_top_atoms'_binding_energies_in_r²SCAN_eV": ["O bonded to H and Si, 0.3 Å deep: 538.52", "Si bonded to 4 O, 1.4 Å deep: 108.74", "O bonded to 2 Si, 1.3 Å deep: 538.13", "Si bonded to 4 O, 1.8 Å deep: 108.64", "O bonded to 2 Si, 1.9 Å deep: 538.04", "Si bonded to 4 O, 2.3 Å deep: 108.73", "O bonded to 2 Si, 2.9 Å deep: 537.98", "Si bonded to 4 O, 2.9 Å deep: 108.63"], "structure": {"about": "In Å, with z along the outward normal. The atoms with lines are numbered, and the rest of the species and the slab's nearest atoms follow.", "cell_ang": [[12.857, 0.0, 0.0], [-2.052, 12.692, 0.0], [0.0, 0.0, 19.0]], "atoms": ["O1 0.00 0.00 0.00", "Si2 0.01 0.66 -1.52", "O3 -1.12 -0.94 -0.05", "H -0.66 -1.81 -0.08", "O 1.24 1.70 -1.45", "O 0.19 -0.47 -2.65", "O -1.38 1.42 -1.83", "H -2.93 -0.45 -0.01", "O -3.79 -0.29 -0.43", "O 0.08 -3.47 -0.43", "Si 1.20 -1.69 -3.00", "Si -2.52 1.43 -2.99", "Si 2.31 2.46 -2.40", "O -3.05 -2.38 -1.95", "H 0.99 -3.45 -0.09", "Si -3.89 -1.00 -1.89", "O 2.36 -1.68 -1.88", "O 1.82 2.22 -3.92"]}, "run_times": ["the ground state of a slab in VASP, in PBEsol and then r²SCAN and then HSE06, with its answer to a field (113 atoms): 1,171 s on 16 vCPUs (AMD EPYC).", "a core hole of a slab in VASP, in PBEsol and then r²SCAN and then HSE06, 3 runs (113 atoms): 567 to 1,150 s each on 16 vCPUs (AMD EPYC, Intel Xeon)."]}